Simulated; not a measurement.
{"material": "amorphous SiO₂/largely crystalline HfO₂ with an oxide layer of 50% Mg and 50% Po, at 10.9×10¹⁴ cations/cm²", "family": "thinner and thicker dipole layers between amorphous silica and largely crystalline hafnia", "design": {"dopant": "Mg", "codopant": "Po", "share": 50, "cations": 12}, "added_cations_1e14_per_cm2": {"Mg": 5.44, "Po": 5.44}, "method": "Learned potentials made this structure. NEP89 quenched the two films, and PET-MAD relaxed them, and then, with every mass set to 25 u, melted the middle of the stack at 5000 K, held it at 3200 K for 4.5 ps, cooled it to 1400 K in 9 ps and then to 100 K, and relaxed it. r²SCAN at 500 eV (PAW, Γ point, dipole correction) then relaxed it for up to 12 steps, towards 0.12 eV/Å. Atoms tagged 0 stayed where the potentials put them, and those tagged 2 moved as one body. The undoped stacks' and crystalline oxides' values were calculated beforehand in the DFT code, with the same PAW files. A threshold shift is the vacuum step of a blank, which is the same stack with a layer of HfO₂, less this stack's. The blank's layer has as many cations as this one. What HSE06 adds to the blank is taken from a blank with eight. No cell was tested for whether bonds still join the silica to the hafnia.", "check_against_measurements": "At this dose the method failed its check. With La, Al and Y, mean shifts from the blank were 0.37 V off, where predicting no shift gives 0.29, though the three came out in the measured order. From the stack with no layer, which wasn't the check's zero, they were 0.20 V off. The measured values were interpolated or scaled from other doses, and the other elements and quantities are unchecked at this one. Measured with Mg alone, in other stacks: −0.2 V (Ritzenthaler et al., ICICDT 2015) and −0.5 V (Sato et al., VLSI Symposium 2008), both at unknown doses. No measured shift was compared for Po.", "limits": "There is no silicon channel, gate metal or fixed charge, and the layer was put at the interface by hand. The potentials have no explicit long-range electrostatics. PET-MAD's energies favour large dipoles more than r²SCAN's do, so it probably exaggerates differences between layers. The slab's free faces can set its gap. The melt's height is fixed by an assumed volume for each oxide, which the added thickness mostly repeats.", "note": "This is one small glass. Its step scatters from glass to glass by 0.6 to 1.2 V, depending on the layer, so only the mean of many is a prediction. A state's shares are as the DFT code divides it among the atoms, and another division would give other shares.", "zero_of_the_shifts": "The blank only adds HfO₂ to HfO₂, which should shift nothing, yet its vacuum step lies 0.41 ± 0.05 V from that of the stack with no layer, for an unknown cause. So the zero of these shifts is unsure by about that much, and those from the blank were mostly more negative than the measured ones.", "threshold_shift_of_all_cells_V": {"mean": -0.661, "standard_error": 0.072, "cells": 127, "mean_from_the_stack_with_no_layer": -0.252}, "r2SCAN": {"vacuum_step_hafnia_less_silica_eV": -0.979, "slab_gap_eV": 2.88, "highest_filled_state_shares": {"O": 0.94, "Si": 0.05, "Hf": 0.0, "Po": 0.0, "Mg": 0.01}, "lowest_empty_state_shares": {"O": 0.47, "Si": 0.01, "Hf": 0.02, "Po": 0.5, "Mg": 0.01}, "threshold_shift_V": -0.959, "largest_force_left_eV_per_angstrom": 0.224, "dopants": {"Mg": {"effective_coordination_number": 4.47, "oxygen_bond_angstrom": 2.011, "share_of_its_oxygens_on_Si": 0.25, "share_of_its_oxygens_on_Hf": 0.54}, "Po": {"effective_coordination_number": 3.75, "oxygen_bond_angstrom": 2.096, "share_of_its_oxygens_on_Si": 0.2, "share_of_its_oxygens_on_Hf": 0.5}}, "Si_O_Si_bridges": 43, "oxygens_on_one_Si": 10, "O_O_bonds": 0}, "structure_from_the_learned_potentials": {"cell_angstrom": [10.5, 10.5, 30.0], "elements": "O O Si O O O O Si O O O Si O O O Si O Si Si O O O O O O O Si O Si Si O O O Si O O Si O Si O Si O O O O Si O O Si O Si O O O O Si O O Si O O Si Si O O Si Si O Si Si O O O Hf O Hf O Hf Hf Hf Hf Hf O O O O O Hf O O O O O O O Hf O Hf O Hf O Hf O O Hf O Hf O Hf O O O Hf O O O O Hf O O O O O Hf O Hf Hf O O O Hf O Hf O O O O Hf O Hf O O O O Po Po O Mg O O O O O Mg O O O O O O Po Po Po O Mg O O Mg Mg O O Po Mg O", "tags": "011101100111100111110100110110010101000001100110000011000111101100001101111222121222221211121211222122211122121111222122121211211211111122222121111111111111111111111111111111", "positions_angstrom": [[8.967, 6.445, 8.278], [7.937, 5.428, 12.514], [1.391, 3.533, 12.16], [4.774, 6.909, 9.759], [9.405, 0.626, 8.164], [8.287, 2.91, 11.941], [9.056, 4.881, 10.297], [9.169, 3.607, 6.409], [5.308, 5.463, 5.45], [8.549, 1.48, 18.575], [7.415, 9.088, 12.809], [7.336, 9.193, 11.197], [3.872, 8.429, 11.85], [7.286, 8.563, 8.041], [1.901, 3.538, 7.691], [0.505, 0.5, 12.158], [8.278, 10.36, 10.552], [2.064, 4.336, 9.131], [9.569, 10.328, 9.569], [2.744, 9.559, 9.8], [4.008, 9.13, 7.53], [3.683, 4.64, 9.195], [6.119, 5.39, 7.883], [0.86, 5.498, 8.951], [5.888, 9.711, 10.687], [6.836, 1.609, 13.71], [3.455, 10.267, 8.526], [6.084, 1.878, 11.066], [3.003, 9.715, 11.392], [6.698, 5.622, 6.331], [3.082, 10.198, 5.368], [0.193, 0.452, 10.544], [2.336, 0.606, 7.702], [6.341, 5.407, 12.979], [7.866, 4.524, 5.984], [1.704, 9.874, 12.311], [9.377, 0.523, 6.537], [7.292, 7.122, 5.975], [1.704, 3.716, 6.088], [3.676, 7.601, 5.235], [1.979, 0.696, 6.107], [9.94, 0.085, 13.279], [2.764, 6.177, 11.583], [3.804, 6.419, 7.415], [4.608, 0.813, 9.049], [8.62, 0.384, 17.339], [5.405, 3.613, 15.496], [8.884, 2.026, 6.084], [8.414, 7.812, 8.952], [9.402, 3.874, 7.994], [4.685, 5.792, 8.606], [0.396, 0.261, 5.959], [1.719, 3.572, 10.529], [9.132, 8.75, 15.218], [2.661, 4.949, 5.525], [9.754, 5.168, 8.899], [0.123, 4.007, 5.726], [2.774, 2.166, 16.39], [6.766, 2.516, 12.386], [10.458, 4.393, 12.389], [7.754, 7.775, 10.456], [7.172, 8.71, 6.407], [8.967, 4.357, 11.794], [3.905, 0.559, 11.599], [8.358, 9.813, 6.038], [4.127, 9.036, 5.914], [3.829, 6.07, 5.832], [2.122, 2.226, 5.531], [4.111, 6.893, 11.246], [5.178, 0.66, 10.575], [5.762, 9.239, 5.742], [9.741, 8.767, 9.112], [0.442, 4.434, 21.132], [7.345, 3.166, 19.321], [8.221, 0.924, 15.87], [3.9, 9.407, 23.23], [0.399, 5.526, 24.71], [2.148, 1.571, 24.334], [0.469, 8.354, 19.319], [7.396, 4.163, 23.24], [5.7, 5.881, 20.642], [2.149, 6.823, 24.338], [9.139, 5.573, 22.759], [7.401, 7.971, 24.765], [9.136, 0.323, 22.747], [0.398, 7.969, 24.761], [3.911, 9.66, 21.145], [0.398, 4.16, 23.236], [3.907, 8.437, 17.362], [3.39, 7.101, 14.848], [6.245, 8.359, 15.817], [5.651, 8.293, 22.95], [7.507, 6.928, 20.912], [2.147, 5.572, 22.755], [0.501, 6.909, 20.718], [7.568, 8.376, 19.427], [7.396, 2.718, 24.763], [7.398, 9.409, 23.231], [9.145, 3.047, 22.947], [9.23, 5.778, 20.656], [9.148, 8.293, 22.946], [0.397, 9.408, 23.232], [7.393, 0.276, 24.705], [0.4, 1.575, 20.304], [2.628, 6.921, 16.799], [0.414, 9.611, 21.156], [9.144, 1.572, 24.333], [5.647, 3.046, 22.949], [2.068, 0.456, 20.702], [5.65, 5.575, 22.757], [7.536, 3.801, 17.089], [9.122, 5.487, 15.003], [3.886, 8.402, 19.475], [2.352, 4.103, 13.29], [3.9, 0.273, 24.704], [2.15, 3.044, 22.944], [0.399, 2.716, 24.756], [9.132, 0.564, 20.607], [5.646, 0.324, 22.745], [3.899, 7.968, 24.761], [7.299, 4.399, 21.056], [2.149, 8.293, 22.946], [10.21, 10.486, 17.119], [5.65, 6.822, 24.343], [3.744, 5.206, 17.047], [5.428, 9.794, 16.96], [5.646, 1.569, 24.334], [9.167, 7.105, 18.952], [3.997, 4.46, 21.112], [0.39, 0.276, 24.703], [5.535, 0.714, 20.588], [2.272, 6.972, 18.9], [2.22, 5.572, 20.569], [5.762, 7.422, 19.14], [5.425, 6.406, 12.109], [7.315, 9.68, 20.98], [7.395, 5.526, 24.721], [9.147, 6.824, 24.343], [3.895, 2.716, 24.763], [3.898, 4.16, 23.237], [2.145, 0.321, 22.751], [9.144, 4.33, 19.255], [3.898, 5.526, 24.712], [2.23, 4.055, 19.125], [0.532, 9.492, 15.531], [4.104, 1.856, 15.003], [0.928, 8.169, 17.05], [8.142, 0.061, 14.039], [0.147, 3.351, 17.31], [4.226, 9.979, 15.085], [1.096, 1.964, 12.467], [9.316, 9.562, 19.309], [1.198, 5.533, 16.42], [4.031, 3.258, 19.559], [5.624, 2.162, 19.164], [7.454, 9.717, 17.665], [0.738, 7.404, 14.073], [3.891, 6.907, 20.843], [6.235, 6.095, 14.436], [7.469, 1.729, 20.848], [5.06, 8.203, 14.193], [5.816, 5.183, 16.746], [9.701, 5.092, 17.022], [5.92, 3.871, 12.734], [2.105, 3.863, 17.079], [5.786, 4.688, 18.919], [5.238, 9.983, 19.008], [7.016, 2.39, 15.698], [2.208, 6.059, 13.45], [2.133, 9.61, 19.218], [5.491, 1.229, 16.382], [9.245, 7.159, 13.852], [0.373, 3.284, 19.402], [3.651, 1.645, 20.619]]}, "structure_after_r2SCAN": {"cell_angstrom": [10.5, 10.5, 30.0], "elements": "O O Si O O O O Si O O O Si O O O Si O Si Si O O O O O O O Si O Si Si O O O Si O O Si O Si O Si O O O O Si O O Si O Si O O O O Si O O Si O O Si Si O O Si Si O Si Si O O O Hf O Hf O Hf Hf Hf Hf Hf O O O O O Hf O O O O O O O Hf O Hf O Hf O Hf O O Hf O Hf O Hf O O O Hf O O O O Hf O O O O O Hf O Hf Hf O O O Hf O Hf O O O O Hf O Hf O O O O Po Po O Mg O O O O O Mg O O O O O O Po Po Po O Mg O O Mg Mg O O Po Mg O", "tags": "011101100111100111110100110110010101000001100110000011000111101100001101111222121222221211121211222122211122121111222122121211211211111122222121111111111111111111111111111111", "positions_angstrom": [[8.967, 6.445, 8.278], [7.982, 5.328, 12.538], [1.428, 3.47, 12.128], [4.808, 6.903, 9.757], [9.405, 0.626, 8.164], [8.416, 2.838, 11.888], [9.085, 4.885, 10.31], [9.169, 3.607, 6.409], [5.308, 5.463, 5.45], [9.147, 1.209, 18.476], [7.388, 9.028, 12.756], [7.38, 9.174, 11.151], [3.995, 8.371, 11.857], [7.286, 8.563, 8.041], [1.901, 3.538, 7.691], [0.585, 0.414, 12.108], [8.358, 10.338, 10.571], [2.057, 4.335, 9.123], [9.621, 10.305, 9.546], [2.818, 9.54, 9.827], [4.008, 9.13, 7.53], [3.676, 4.648, 9.201], [6.119, 5.39, 7.883], [0.86, 5.498, 8.951], [5.956, 9.672, 10.569], [7.064, 1.448, 13.658], [3.455, 10.267, 8.526], [6.216, 1.802, 11.028], [3.129, 9.671, 11.407], [6.698, 5.622, 6.331], [3.082, 10.198, 5.368], [0.306, 0.353, 10.489], [2.336, 0.606, 7.702], [6.384, 5.265, 12.972], [7.866, 4.524, 5.984], [1.849, 9.864, 12.339], [9.377, 0.523, 6.537], [7.292, 7.122, 5.975], [1.704, 3.716, 6.088], [3.676, 7.601, 5.235], [1.979, 0.696, 6.107], [10.029, -0.124, 13.165], [2.769, 6.166, 11.544], [3.804, 6.419, 7.415], [4.608, 0.813, 9.049], [9.16, 0.152, 17.214], [5.983, 3.439, 15.528], [8.884, 2.026, 6.084], [8.414, 7.812, 8.952], [9.402, 3.874, 7.994], [4.685, 5.792, 8.606], [0.396, 0.261, 5.959], [1.703, 3.529, 10.493], [9.496, 8.584, 15.227], [2.661, 4.949, 5.525], [9.754, 5.168, 8.899], [0.123, 4.007, 5.726], [3.328, 1.936, 16.359], [6.927, 2.389, 12.358], [10.516, 4.374, 12.41], [7.787, 7.743, 10.455], [7.172, 8.71, 6.407], [9.037, 4.312, 11.783], [4.055, 0.497, 11.632], [8.358, 9.813, 6.038], [4.127, 9.036, 5.914], [3.829, 6.07, 5.832], [2.122, 2.226, 5.531], [4.144, 6.827, 11.235], [5.26, 0.628, 10.53], [5.762, 9.239, 5.742], [9.754, 8.748, 9.083], [1.088, 4.147, 21.004], [7.965, 2.881, 19.222], [8.652, 0.725, 15.79], [4.548, 9.118, 23.109], [1.046, 5.237, 24.589], [2.795, 1.282, 24.212], [1.098, 8.088, 19.235], [8.043, 3.874, 23.119], [6.327, 5.599, 20.53], [2.796, 6.534, 24.217], [9.786, 5.284, 22.638], [8.048, 7.682, 24.644], [9.784, 0.034, 22.626], [1.046, 7.68, 24.64], [4.549, 9.371, 21.018], [1.046, 3.871, 23.114], [4.574, 8.13, 17.209], [3.599, 7.088, 14.711], [6.797, 8.445, 15.431], [6.299, 8.004, 22.828], [8.147, 6.659, 20.795], [2.795, 5.283, 22.634], [1.123, 6.627, 20.624], [8.205, 8.088, 19.316], [8.043, 2.429, 24.642], [8.045, 9.12, 23.109], [9.792, 2.758, 22.826], [9.872, 5.503, 20.56], [9.795, 8.004, 22.825], [1.045, 9.119, 23.111], [8.04, -0.013, 24.584], [1.035, 1.281, 20.188], [3.113, 6.715, 16.679], [1.057, 9.317, 21.02], [9.791, 1.284, 24.212], [6.294, 2.758, 22.828], [2.712, 0.175, 20.584], [6.297, 5.286, 22.636], [8.194, 3.581, 17.056], [9.195, 5.495, 15.157], [4.508, 8.123, 19.343], [2.456, 4.002, 13.203], [4.547, -0.016, 24.582], [2.797, 2.755, 22.823], [1.046, 2.427, 24.635], [9.765, 0.281, 20.492], [6.293, 0.035, 22.624], [4.546, 7.679, 24.64], [7.935, 4.131, 20.917], [2.796, 8.004, 22.825], [10.738, 10.309, 16.918], [6.297, 6.533, 24.222], [4.331, 5.077, 16.889], [6.004, 9.58, 16.869], [6.294, 1.28, 24.212], [9.804, 6.799, 18.824], [4.638, 4.178, 20.987], [1.038, -0.013, 24.582], [6.173, 0.428, 20.488], [2.85, 6.738, 18.788], [2.852, 5.297, 20.458], [6.41, 7.117, 18.99], [5.426, 6.222, 12.086], [7.948, 9.405, 20.846], [8.042, 5.237, 24.6], [9.794, 6.535, 24.221], [4.542, 2.427, 24.642], [4.546, 3.871, 23.116], [2.793, 0.032, 22.629], [9.805, 4.059, 19.146], [4.546, 5.237, 24.591], [2.866, 3.824, 18.987], [0.939, 9.216, 15.379], [4.619, 1.598, 14.965], [1.446, 7.985, 16.914], [8.317, -0.182, 14.045], [0.768, 3.066, 17.213], [4.506, 9.873, 15.044], [1.061, 1.917, 12.431], [9.938, 9.282, 19.169], [1.725, 5.308, 16.256], [4.665, 2.984, 19.42], [6.274, 1.865, 19.054], [8.028, 9.456, 17.558], [0.897, 7.2, 13.995], [4.525, 6.628, 20.7], [6.274, 6.012, 14.402], [8.116, 1.458, 20.756], [5.328, 8.127, 14.05], [6.362, 5.014, 16.696], [10.222, 4.748, 17.017], [6.03, 3.706, 12.759], [2.685, 3.672, 16.94], [6.334, 4.392, 18.799], [5.858, 9.695, 18.906], [7.529, 2.236, 15.693], [2.362, 5.927, 13.45], [2.771, 9.343, 19.08], [6.008, 1.01, 16.311], [9.413, 7.004, 13.899], [1.045, 2.992, 19.294], [4.284, 1.362, 20.474]]}, "run_times": ["melt and quench of 2 cells with the learned potential PET-MAD, 64 runs (174 atoms): 2,159 to 5,844 s each on 4 vCPUs (AMD EPYC, Intel Xeon).", "r²SCAN relaxation, 128 runs (174 atoms): 508 to 2,954 s each on 16 vCPUs (AMD EPYC, Intel Xeon).", "HSE06 single point, 4 runs (174 atoms): 959 to 1,443 s each on 16 vCPUs (AMD EPYC)."]}